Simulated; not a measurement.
{"formula": "Hf3AgC", "space_group": "Cmcm", "property": "orbital make-up of the electronic states", "method": {"name": "r²SCAN, with Löwdin's projections of the states", "program": "our DFT code", "known_error": "In our tests on 61 crystals, our DFT code and VASP agreed within 0.05 eV on a centre and 1 point on a share nine times in ten, but another choice of orbitals often changes a share by 10 to 60% of itself, and typically moves a centre by 0.1 eV, or by 0.3 for an early metal's d and 0.7 for a metal's p."}, "notes": ["Our DFT code projects the states on free atoms' orbitals, made orthogonal by Löwdin's method, and our own script averages over energy, so counts and shares are approximate.", "A shell's centre is the mean energy of the middle 80% of its filled states, over all its element's atoms, and its marks are the means around their 10% and 90% points. Its count includes its share of the bonds, so a formally empty shell has one too.", "Energies are from the Fermi level, and states are counted down to −12 eV, or −17 for Hf 5d and C 2p. A shell may have gaps between its marks, so its centre is a mean and needn't be a level. Weight in a distant band can pull a mark far out, and the centre too.", "Densities of states are of both spins, and are converged to about 5%, except beside narrow peaks and in dips. Those at the Fermi level are averaged over about 0.1 eV, so beside a steep edge they take in its tail.", "The rest of the states lies in shells that aren't named, such as most elements' outer s, or in no orbital, as between the atoms. Most metals' empty p shells aren't projected on, so their neighbours' counts and shares take in part of that weight.", "These states are calculated without spin–orbit coupling, which would split Hf 5d."], "structure": {"cell": {"a": 3.326, "b": 11.731, "c": 8.982}, "sites": [["Hf", "4c", 0, 0.047, 0.25], ["Hf", "8f", 0, 0.3752, 0.0511], ["Ag", "4c", 0, 0.7474, 0.25], ["C", "4a", 0, 0, 0]], "relaxed_in": "r²SCAN", "starting_structure": "a calculated one from the Alexandria database"}, "values": {"filled_shells": {"Hf 5d": {"electrons_per_atom": 3.0, "centre_eV": -2.26, "lower_mark_eV": -6.5, "upper_mark_eV": -0.4}, "Ag 4d": {"electrons_per_atom": 9.6, "centre_eV": -5.62, "lower_mark_eV": -6.0, "upper_mark_eV": -4.9}, "C 2p": {"electrons_per_atom": 3.4, "centre_eV": -3.48, "lower_mark_eV": -5.3, "upper_mark_eV": -1.8}}, "states_at_the_fermi_level_per_eV_per_atom": 0.5, "mean_states_per_eV_per_atom_in_ranges_from_the_fermi_level": {"−1.5 to 0 eV": 0.73, "−0.3 to 0 eV": 0.44, "0 to 0.3 eV": 0.59, "0 to 1.5 eV": 0.55}, "shares_at_the_fermi_level_percent": {"Hf 5d": 82, "Ag 4d": 3, "C 2p": 3, "the rest": 12}, "states_at_the_fermi_level_per_eV_per_atom_of_its_element": {"Hf 5d": 0.69, "Ag 4d": 0.077, "C 2p": 0.065}}, "ground_state": {"method": "r²SCAN", "program": "our DFT code", "energy_above_hull_meV_per_atom": 36, "magnetic_order": "none"}, "notes_on_the_results": {"notes": ["Within 1.5 eV of the Fermi level the density of states, per eV and atom and averaged over about 0.1 eV, is highest (1.04) at −1.05 eV. It stays above half of that from −1.68 to −0.28 eV, which reaches beyond those 1.5 eV. Within 1.5 eV of the Fermi level it is lowest (0.43) at −0.15 eV."]}, "run_times": {"this_property": ["Our DFT code, r²SCAN single point with density of states (10 atoms, 484 k-points, 3,528-point k-mesh for the density of states): 44 s on 16 vCPUs (AMD EPYC)."]}}